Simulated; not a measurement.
{"formula": "Nb2AlB6", "space_group": "P6/mmm", "property": "Bader charges", "method": {"name": "r²SCAN, with Bader's analysis of the density", "program": "our DFT code", "known_error": "In our tests on over 100 crystals, our DFT code's and VASP's mean charges of an element differed by 0.01 e in the median, and by about 0.3 e at most, in perchlorates, where our DFT code's match a calculation with all the electrons."}, "notes": ["Sites are numbered by element in the order of the structure's list, and are given only where an element's atoms differ by 0.05 e or more.", "A Bader charge is not an oxidation state: in a salt it's usually smaller, and in an alloy it also counts how the atoms share the space.", "Our own script averages the atoms' charges, and gives any maximum of the density on a bond between two like atoms of a non-metal or metalloid to those atoms.", "Electrons between the atoms, as in an electride, count as an atom's unless the density has a maximum there."], "structure": {"cell": {"a": 3.028, "c": 10.222}, "sites": [["Nb", "2e", 0, 0, 0.3351], ["Al", "1a", 0, 0, 0], ["B", "2d", "1/3", "2/3", 0.5], ["B", "4h", "1/3", "2/3", 0.1582]], "relaxed_in": "r²SCAN", "starting_structure": "a calculated one from the Materials Project"}, "values": {"mean_charges_e": {"Nb": 1.36, "Al": 2.35, "B": -0.84}, "charges_of_unlike_sites_e": {"B1": -0.71, "B2": -0.91}, "mean_basin_volumes_Å3": {"Nb": 11.7, "Al": 4.2, "B": 8.9}}, "ground_state": {"method": "r²SCAN", "program": "our DFT code", "energy_above_hull_meV_per_atom": 43, "magnetic_order": "none"}, "run_times": {"this_property": ["Our DFT code, r²SCAN single point with Bader charges (9 atoms, 1,280 k-points): 16 s on 4 vCPUs (AMD EPYC)."]}}